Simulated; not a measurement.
{"formula": "CsKF3", "space_group": "P2_1/m", "property": "magnetic ground state among collinear orders", "method": {"name": "r²SCAN", "program": "dft", "known_error": "On insulators without a U in our tests, it told rightly whether a magnet has a net moment or is an antiferromagnet in 124 of 135, missed measured ordered moments by 0.4 μB on average, and gave an order to 9 of 22 that really have none. Its competing phases and elements may have used any of our builds. Put on one zero, their energies agreed within 0.13 meV per atom in nine of ten, but about one magnetic run in fifty ended in another state."}, "notes": ["The moments are spins alone, and a site's is that within a sphere whose radius is about 0.4 of its atom's shortest bond.", "A label such as F1 counts that element's sites, in the structure's order.", "Where the moments lie on non-metals, the gap in r²SCAN can be far narrower than a hybrid functional's."], "caution": "Some of these results are doubtful; see the notes after them.", "structure": {"cell": {"a": 4.212, "b": 5.571, "c": 8.984, "beta": 98.95}, "sites": [["Cs", "2e", 0.1518, 0.25, 0.1502], ["K", "2e", 0.2847, 0.25, 0.5842], ["F", "2e", 0.5372, 0.25, 0.8986], ["F", "2e", 0.7222, 0.25, 0.3958], ["F", "2e", 0.8484, 0.25, 0.7589]], "relaxed_in": "r²SCAN", "starting_structure": "a calculated one from the Alexandria database"}, "values": {"magnetic_order": "ferromagnetic", "kind_of_order_is_decided_in_this_method": false, "net_moment_μB_per_formula_unit": 1.0, "magnetisation_T": 0.11, "site_moments_μB": {"F1": 0.5, "F3": 0.46}}, "ground_state": {"method": "r²SCAN", "program": "dft", "energy_above_hull_meV_per_atom": 37}, "notes_on_the_results": {"notes": ["By their coarse meshes of k-points, the list's energies can be several meV off.", "The runs in the list of orders had another structure, spin state or filling of the orbitals than the ground state, so their energies don't measure the coupling of its spins.", "The crystal's relaxation began in space group Cmcm with 10 atoms in the primitive cell, and didn't keep that symmetry.", "The magnetic order is undecided, since the lowest states are too close to rank with confidence. One of them has opposed spins and no net moment, and the values are for another.", "This is the lowest state found from 29 collinear starts. The list's distances and energies, per magnetic atom, are from rougher runs with fewer k-points, on one structure from earlier in the search, far from the final one. With the two compared states relaxed and with the full k-points, the best other state (spins opposed in none of the pairs at 2.61 Å, all at 4.16 Å and none at 5.57 Å) lies 0.1 meV per magnetic atom higher. The atoms that count as magnetic here are 2/3 of the F.", "Parallel spins gain 135 meV per magnetic atom by a distortion that changes the crystal's symmetry, to which an opposed order led, and the comparison allows for that."]}}